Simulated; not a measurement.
{"series": "Ions by the loss of X from Si(iPr)X2, in the gas", "what_changes": "the ligand X", "about": "These values are gathered from the members' own records, and the series may have further members that aren't given here. A pair of members is compared in the methods that have both. The methods disagree on it if two put it in opposite orders, each by more than any stated margin, and it's otherwise too close to tell if one is within that margin. Signs are counted likewise. A percentage is null where the mean size is within the margin. Agreement between methods doesn't show that they're right.", "quantities": [{"quantity": "the threshold at 0 K of dissociative attachment, with the electron on what is lost, in eV", "methods_and_checks": ["A threshold is the least energy that an electron has to bring for the parts at rest, with no barrier or resonance calculated, and a negative one means that the step gives out energy. Single points in PySCF, in a triple-zeta basis with diffuse functions (quadruple zeta for CCSD(T)), on ωB97X-D3(BJ) structures, with a shared spin–orbit shift and, unless the value is vertical, zero-point energy. A member may never have been made. Each ion has the lowest form that any start reached. Other isomers weren't searched for, and may lie lower. Thresholds of attachment aren't checked against measurements."], "members": [{"member": "e⁻ + SiH2(iPr) → SiH(iPr) + H⁻ (X = H)", "ωB97M-V": 1.96, "PBE0-D3(BJ)": 2.31, "r²SCAN-D4": 2.38, "B2GP-PLYP-D3(BJ)": 2.38, "CCSD(T)": 2.16}, {"member": "e⁻ + SiMe2(iPr) → SiMe(iPr) + CH3⁻ (X = Me)", "ωB97M-V": 2.55, "PBE0-D3(BJ)": 2.92, "r²SCAN-D4": 2.94, "B2GP-PLYP-D3(BJ)": 2.76, "CCSD(T)": 2.62}, {"member": "e⁻ + Si(iPr)F2 → Si(iPr)F + F⁻ (X = F)", "ωB97M-V": 1.74, "PBE0-D3(BJ)": 2.03, "r²SCAN-D4": 2.22, "B2GP-PLYP-D3(BJ)": 1.89, "CCSD(T)": 1.87}, {"member": "e⁻ + Si(iPr)Cl2 → Si(iPr)Cl + Cl⁻ (X = Cl)", "ωB97M-V": -0.27, "PBE0-D3(BJ)": 0.07, "r²SCAN-D4": 0.17, "B2GP-PLYP-D3(BJ)": -0.08, "CCSD(T)": -0.17}], "agreement": {"margin": 0.05, "all methods": {"on_each_member's_sign": {"agree": 3, "disagree": 1}, "on_each_pair's_order": {"agree": 6, "disagree": 0}}, "PBE0-D3(BJ) against ωB97M-V": {"on_each_member's_sign": {"agree": 3, "disagree": 1}, "on_each_pair's_order": {"agree": 6, "disagree": 0}, "mean_difference": 0.338, "mean_absolute_difference_as_percent_of_the_mean_size": 20.7, "mean_absolute_difference_in_changes_between_members_as_percent_of_their_mean_size": 2.9}, "r²SCAN-D4 against ωB97M-V": {"on_each_member's_sign": {"agree": 3, "disagree": 1}, "on_each_pair's_order": {"agree": 6, "disagree": 0}, "mean_difference": 0.433, "mean_absolute_difference_as_percent_of_the_mean_size": 26.5, "mean_absolute_difference_in_changes_between_members_as_percent_of_their_mean_size": 3.3}, "B2GP-PLYP-D3(BJ) against ωB97M-V": {"on_each_member's_sign": {"agree": 4, "disagree": 0}, "on_each_pair's_order": {"agree": 6, "disagree": 0}, "mean_difference": 0.242, "mean_absolute_difference_as_percent_of_the_mean_size": 14.9, "mean_absolute_difference_in_changes_between_members_as_percent_of_their_mean_size": 9.6}, "CCSD(T) against ωB97M-V": {"on_each_member's_sign": {"agree": 4, "disagree": 0}, "on_each_pair's_order": {"agree": 6, "disagree": 0}, "mean_difference": 0.125, "mean_absolute_difference_as_percent_of_the_mean_size": 7.7, "mean_absolute_difference_in_changes_between_members_as_percent_of_their_mean_size": 4.8}}}, {"quantity": "the threshold at 0 K of dissociative ionisation, in eV", "methods_and_checks": ["A threshold is the least energy that an electron has to bring for the parts at rest, with no barrier or resonance calculated, and a negative one means that the step gives out energy. Single points in PySCF, in a triple-zeta basis with diffuse functions (quadruple zeta for CCSD(T)), on ωB97X-D3(BJ) structures, with a shared spin–orbit shift and, unless the value is vertical, zero-point energy. A member may never have been made. Each ion has the lowest form that any start reached. Other isomers weren't searched for, and may lie lower. The check that follows covers only the members that are marked as within it. On 16 measured thresholds of dissociative ionisation (of halomethanes, three hydrides and three carbonyls), ωB97M-V is off by a mean of 0.25 eV (2.1%), which passes the limit of 3% that was set beforehand, as do its trends."], "members": [{"member": "e⁻ + SiH2(iPr) → SiH(iPr)⁺ + H + 2 e⁻ (X = H)", "ωB97M-V": 10.65, "PBE0-D3(BJ)": 10.62, "r²SCAN-D4": 10.7, "B2GP-PLYP-D3(BJ)": 10.69, "CCSD(T)": 10.85}, {"member": "e⁻ + SiMe2(iPr) → SiMe(iPr)⁺ + CH3 + 2 e⁻ (X = Me)", "ωB97M-V": 10.11, "PBE0-D3(BJ)": 10.12, "r²SCAN-D4": 10.0, "B2GP-PLYP-D3(BJ)": 10.14, "CCSD(T)": 10.29}, {"member": "e⁻ + Si(iPr)F2 → Si(iPr)F⁺ + F + 2 e⁻ (X = F)", "ωB97M-V": 13.31, "PBE0-D3(BJ)": 13.32, "r²SCAN-D4": 13.47, "B2GP-PLYP-D3(BJ)": 13.42, "CCSD(T)": 13.57}, {"member": "e⁻ + Si(iPr)Cl2 → Si(iPr)Cl⁺ + Cl + 2 e⁻ (X = Cl)", "ωB97M-V": 11.48, "PBE0-D3(BJ)": 11.57, "r²SCAN-D4": 11.61, "B2GP-PLYP-D3(BJ)": 11.5, "CCSD(T)": 11.61}], "agreement": {"margin": 0.05, "all methods": {"on_each_member's_sign": {"agree": 4, "disagree": 0}, "on_each_pair's_order": {"agree": 6, "disagree": 0}}, "PBE0-D3(BJ) against ωB97M-V": {"on_each_member's_sign": {"agree": 4, "disagree": 0}, "on_each_pair's_order": {"agree": 6, "disagree": 0}, "mean_difference": 0.02, "mean_absolute_difference_as_percent_of_the_mean_size": 0.3, "mean_absolute_difference_in_changes_between_members_as_percent_of_their_mean_size": 3.5}, "r²SCAN-D4 against ωB97M-V": {"on_each_member's_sign": {"agree": 4, "disagree": 0}, "on_each_pair's_order": {"agree": 6, "disagree": 0}, "mean_difference": 0.0575, "mean_absolute_difference_as_percent_of_the_mean_size": 1.0, "mean_absolute_difference_in_changes_between_members_as_percent_of_their_mean_size": 8.5}, "B2GP-PLYP-D3(BJ) against ωB97M-V": {"on_each_member's_sign": {"agree": 4, "disagree": 0}, "on_each_pair's_order": {"agree": 6, "disagree": 0}, "mean_difference": 0.05, "mean_absolute_difference_as_percent_of_the_mean_size": 0.4, "mean_absolute_difference_in_changes_between_members_as_percent_of_their_mean_size": 2.7}, "CCSD(T) against ωB97M-V": {"on_each_member's_sign": {"agree": 4, "disagree": 0}, "on_each_pair's_order": {"agree": 6, "disagree": 0}, "mean_difference": 0.192, "mean_absolute_difference_as_percent_of_the_mean_size": 1.7, "mean_absolute_difference_in_changes_between_members_as_percent_of_their_mean_size": 3.9}}}, {"quantity": "the threshold at 0 K of dissociative attachment, with the electron on what remains, in eV", "methods_and_checks": ["A threshold is the least energy that an electron has to bring for the parts at rest, with no barrier or resonance calculated, and a negative one means that the step gives out energy. Single points in PySCF, in a triple-zeta basis with diffuse functions (quadruple zeta for CCSD(T)), on ωB97X-D3(BJ) structures, with a shared spin–orbit shift and, unless the value is vertical, zero-point energy. A member may never have been made. Each ion has the lowest form that any start reached. Other isomers weren't searched for, and may lie lower. Thresholds of attachment aren't checked against measurements."], "members": [{"member": "e⁻ + SiH2(iPr) → SiH(iPr)⁻ + H (X = H)", "ωB97M-V": 2.01, "PBE0-D3(BJ)": 1.99, "r²SCAN-D4": 2.02, "B2GP-PLYP-D3(BJ)": 2.07, "CCSD(T)": 2.0}, {"member": "e⁻ + SiMe2(iPr) → SiMe(iPr)⁻ + CH3 (X = Me)", "ωB97M-V": 2.14, "PBE0-D3(BJ)": 2.16, "r²SCAN-D4": 2.01, "B2GP-PLYP-D3(BJ)": 2.16, "CCSD(T)": 2.08}, {"member": "e⁻ + Si(iPr)F2 → Si(iPr)F⁻ + F (X = F)", "ωB97M-V": 4.65, "PBE0-D3(BJ)": 4.59, "r²SCAN-D4": 4.75, "B2GP-PLYP-D3(BJ)": 4.74, "CCSD(T)": 4.69}, {"member": "e⁻ + Si(iPr)Cl2 → Si(iPr)Cl⁻ + Cl (X = Cl)", "ωB97M-V": 2.48, "PBE0-D3(BJ)": 2.54, "r²SCAN-D4": 2.59, "B2GP-PLYP-D3(BJ)": 2.5, "CCSD(T)": 2.41}], "agreement": {"margin": 0.05, "all methods": {"on_each_member's_sign": {"agree": 4, "disagree": 0}, "on_each_pair's_order": {"agree": 5, "disagree": 0, "too_close_to_tell": 1}}, "PBE0-D3(BJ) against ωB97M-V": {"on_each_member's_sign": {"agree": 4, "disagree": 0}, "on_each_pair's_order": {"agree": 6, "disagree": 0}, "mean_difference": 0.0, "mean_absolute_difference_as_percent_of_the_mean_size": 1.4, "mean_absolute_difference_in_changes_between_members_as_percent_of_their_mean_size": 4.8}, "r²SCAN-D4 against ωB97M-V": {"on_each_member's_sign": {"agree": 4, "disagree": 0}, "on_each_pair's_order": {"agree": 5, "disagree": 0, "too_close_to_tell": 1}, "mean_difference": 0.0225, "mean_absolute_difference_as_percent_of_the_mean_size": 3.1, "mean_absolute_difference_in_changes_between_members_as_percent_of_their_mean_size": 9.8}, "B2GP-PLYP-D3(BJ) against ωB97M-V": {"on_each_member's_sign": {"agree": 4, "disagree": 0}, "on_each_pair's_order": {"agree": 6, "disagree": 0}, "mean_difference": 0.0475, "mean_absolute_difference_as_percent_of_the_mean_size": 1.7, "mean_absolute_difference_in_changes_between_members_as_percent_of_their_mean_size": 3.0}, "CCSD(T) against ωB97M-V": {"on_each_member's_sign": {"agree": 4, "disagree": 0}, "on_each_pair's_order": {"agree": 6, "disagree": 0}, "mean_difference": -0.025, "mean_absolute_difference_as_percent_of_the_mean_size": 1.6, "mean_absolute_difference_in_changes_between_members_as_percent_of_their_mean_size": 4.6}}}]}